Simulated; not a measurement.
{"material": "amorphous Sb₈As₆Te₈₆", "nominal_atomic_percent": {"As": 6.0, "Sb": 8.0, "Te": 86.0}, "how_its_cells_were_made": "A learned potential (a NEP) cooled 6 melts of about 100 atoms (starting temperature 1200 K) at 0.7 to 2.1 K/ps, under 0.3 GPa, and another, PET-MAD, annealed them. VASP, in r²SCAN+rVV10 without spin, then relaxed each glass's atoms and volume at 0 K. The melts were cooled under a load, which was chosen to bring six trial glasses near their measured densities. So fast a quench leaves more disorder than a real glass has, and the composition may really crystallise or unmix.", "cells": 6, "density": {"method": "The volume that VASP's r²SCAN+rVV10 gave after the learned potential's quench.", "known_error": "It was about 4% under the measured density in 32 chalcogenide glasses and films.", "g_per_cm3": 5.74}, "thermal_conductivity": {"method": "Calculated by the harmonic theory of Allen and Feldman, in r²SCAN+rVV10 without spin, by our plane-wave PAW DFT code. That relaxed each cell's atoms again at its volume, to 0.003 eV/Å, and found its force constants by perturbation theory, at 300 eV and Γ. They were interpolated to 4×4×4 wavevectors. The long-ranged forces of the Born charges are left out in every cell, where the filled and empty levels at that k-point, which may be a defect's, lie within 0.5 eV, and the levels there are smeared by 0.05 eV. A mode's diffusivity sums its couplings to the others by the heat flux, and we gave that sum's delta function a Gaussian's standard deviation of 0.25 meV, which is four spacings of the lower half of the modes. The modes have Bose–Einstein statistics, and the structure is frozen at every temperature. Anharmonicity, the long free paths of sound waves, any electrons' heat and a film's interfaces are left out.", "known_error": "It usually reads low, and it failed its check on changes. For about 35 chalcogenide glasses and films at room temperature, it gave a median of about 0.75 of the measured value, and 0.6 to 1.15 for eight in ten. Most bulk selenides read about 0.7, as did Ge₂Sb₂Te₅, the best-measured film, while one laboratory's films and two Te-rich glasses mostly read high. It followed the changes among bulk Ge–Ga–Se glasses, but among like tellurides it did worse than assuming none. Other temperatures are unchecked, and many such glasses soften or crystallise below 600 K.", "numerical_tests": "In tests on about ten chalcogenide cells, another k-point moved the value at 300 K by up to 4%, and the recommended 500 eV by about 1% at most. Leaving out the Born charges' forces lowered it by 2 to 6%. VASP's force constants, with our own sum, gave 7% more in one cell. Twice the atoms moved GeSe₂'s by −1 ± 3%.", "cautions": ["Some of these results are doubtful; see the notes after them."], "at_300_k_w_per_m_k": 0.145, "its_standard_error_over_the_cells": 0.002, "by_cell_at_300_k_w_per_m_k": {"1": 0.148, "2": 0.148, "3": 0.138, "4": 0.138, "5": 0.152, "6": 0.143}, "thermal_diffusivity_at_300_k_mm2_per_s": 0.128, "by_temperature_w_per_m_k": {"100 K": 0.137, "150 K": 0.142, "200 K": 0.143, "250 K": 0.144, "300 K": 0.145, "400 K": 0.145, "500 K": 0.145, "600 K": 0.145}, "notes_on_the_results": {"cautions": ["In cell 5, some interpolated modes away from Γ are imaginary, and are left out."]}}, "minimum_thermal_conductivity": {"method": "Cahill and Pohl's formula, for comparison, with the speeds of sound from Voigt's averages of VASP's r²SCAN+rVV10 elastic constants. For those a learned potential proposed how the ions follow a strain.", "known_error": "It reads high. For about 35 chalcogenides, the value at 300 K was a median 1.3 times the measured one, and 1.1 to 2.1 for eight in ten. Such cells' Young's moduli average about 14% under the measured ones, so the speeds are probably a little low.", "longitudinal_and_transverse_speeds_km_per_s": [2.14, 1.14], "at_300_k_w_per_m_k": 0.22, "at_high_temperature_w_per_m_k": 0.23}, "thermodynamics": {"method": "Our harmonic sums over the same r²SCAN+rVV10 modes of our DFT code, at constant volume.", "known_error": "They weren't checked against measurements. They leave out anharmonicity, expansion, the glass transition and the configurational entropy.", "heat_capacity_j_per_g_k": {"100 K": 0.172, "150 K": 0.187, "200 K": 0.193, "250 K": 0.196, "300 K": 0.197, "400 K": 0.199, "500 K": 0.2, "600 K": 0.2}, "vibrational_entropy_at_300_k_j_per_k_and_mole_of_atoms": 51.7, "zero_point_energy_mev_per_atom": 16.4}, "vibrations": {"method": "Our sums over the same harmonic r²SCAN+rVV10 modes and Allen–Feldman diffusivities of our DFT code, with the cells pooled. A participation ratio is 1 where all atoms share a mode's energy equally.", "known_error": "They weren't checked against measurements. In four cells of various glasses, VASP's wavenumbers agreed within about 5 cm⁻¹ (root mean square). So small a cell describes the lowest band poorly, and overstates a localised mode's participation ratio.", "columns": ["per cent of the modes", "their mean diffusivity in mm²/s", "per cent of the conductivity at 300 K", "their mean participation ratio at Γ"], "by_wavenumber_per_cm": {"0 to 20": [4.5, 0.417, 15.0, 0.45], "20 to 40": [14.6, 0.255, 29.6, 0.52], "40 to 60": [17.6, 0.179, 25.0, 0.49], "60 to 80": [16.5, 0.122, 15.9, 0.43], "80 to 100": [10.5, 0.072, 5.9, 0.28], "100 to 120": [6.2, 0.036, 1.7, 0.14], "120 to 140": [8.1, 0.039, 2.5, 0.19], "140 to 160": [11.0, 0.038, 3.2, 0.22], "160 to 180": [7.3, 0.018, 1.0, 0.12], "180 to 200": [2.6, 0.004, 0.1, 0.04], "200 to 220": [1.0, 0.002, 0.0, 0.03], "220 to 240": [0.1, 0.0, 0.0, 0.02]}}, "notes_on_the_results": {"remarks": ["1 of the 6 melts showed Bragg peaks at first, and ended amorphous only when cooled again, faster."]}, "run_times": ["r²SCAN+rVV10 relaxation, perturbation theory and Allen–Feldman sums in our DFT code, 6 runs (100 atoms): 3,352 to 4,235 s each on 16 vCPUs (AMD EPYC)."]}